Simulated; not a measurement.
{"formula": "BaGeTe3", "space_group": "C2/m", "property": "Bader charges", "method": {"name": "r²SCAN+rVV10, with Bader's analysis of the density", "program": "our DFT code", "known_error": "In our tests on over 100 crystals, our DFT code's and VASP's mean charges of an element differed by 0.01 e in the median, and by about 0.3 e at most, in perchlorates, where our DFT code's match a calculation with all the electrons."}, "notes": ["Sites are numbered by element in the order of the structure's list, and are given only where an element's atoms differ by 0.05 e or more.", "A Bader charge is not an oxidation state: in a salt it's usually smaller, and in an alloy it also counts how the atoms share the space.", "Our own script averages the atoms' charges, and gives any maximum of the density on a bond between two like atoms of a non-metal or metalloid to those atoms.", "The values leave out spin–orbit coupling.", "The remaining notes are on the crystal's structure and ground state.", "Without spin–orbit coupling, a narrow gap in r²SCAN+rVV10 of a compound of Sb, Te, Hg or Tl can be too wide as well as too narrow.", "With spin–orbit coupling a gap in r²SCAN+rVV10 is usually too narrow, so it needn't be nearer the real one than the gap without."], "structure": {"cell": {"a": 12.859, "b": 10.406, "c": 5.399, "beta": 92.04}, "sites": [["Ba", "4i", 0.1939, 0, 0.7737], ["Ge", "4g", 0, 0.3317, 0], ["Te", "4i", 0.3915, 0, 0.249], ["Te", "8j", 0.1363, 0.2125, 0.2672]], "relaxed_in": "r²SCAN+rVV10", "starting_structure": "a calculated one from the Alexandria database"}, "values": {"mean_charges_e": {"Ba": 1.44, "Ge": 0.46, "Te": -0.63}, "charges_of_unlike_sites_e": {"Te1": -0.4, "Te2": -0.75}, "mean_basin_volumes_Å3": {"Ba": 30.5, "Ge": 19.9, "Te": 43.4}}, "ground_state": {"method": "r²SCAN+rVV10", "program": "our DFT code", "energy_above_hull_meV_per_atom": 98, "magnetic_order": "none"}, "run_times": {"this_property": ["Our DFT code, r²SCAN+rVV10 single point with Bader charges (10 atoms, 120 k-points): 16 s on 16 vCPUs (AMD EPYC)."]}}